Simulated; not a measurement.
{"formula": "Al2Si2O7", "space_group": "C2/m", "property": "elastic stiffness", "method": {"name": "r²SCAN, from the stresses under strains of about 1% with the atoms relaxed, at 0 K", "program": "dft", "known_error": "In our tests of r²SCAN on semiconductors and insulators without moments, the bulk modulus was typically 6% from the measured one (167 crystals), and the shear modulus 4%, mostly too high (57)."}, "notes": ["The constants are the independent ones, in Voigt's notation, with x along a and y in the plane of a and b.", "The first three moduli are a polycrystal's, as Hill's means of Reuss's and Voigt's bounds, and they give the sound speeds and the Debye temperature. The hydrostatic bulk modulus is a single crystal's, in the limit of zero pressure. The minimum conductivity is Cahill's estimate of what vibrations alone would carry in the same solid fully disordered, at high temperature, and isn't the crystal's.", "An elastically stable crystal can still have unstable vibrations.", "The remaining notes are on the crystal's structure and ground state.", "The gap in r²SCAN is typically 20 to 30% too narrow, by our tests."], "caution": "Some of these results are doubtful; see the notes after them.", "structure": {"cell": {"a": 6.014, "b": 7.963, "c": 4.63, "beta": 104.07}, "sites": [["Al", "4g", 0, 0.3137, 0], ["Si", "4i", 0.233, 0, 0.4004], ["O", "2c", 0, 0, 0.5], ["O", "4i", 0.413, 0, 0.7333], ["O", "8j", 0.2307, 0.1702, 0.2038]], "relaxed_in": "r²SCAN", "starting_structure": "a calculated one from the Open Quantum Materials Database"}, "values": {"bulk_modulus_GPa": 195, "shear_modulus_GPa": 75.9, "young_modulus_GPa": 202, "poisson_ratio": 0.33, "elastically_stable": true, "elastic_constants_GPa": {"C11": 244, "C12": 161, "C13": 146, "C22": 334, "C23": 155, "C33": 398, "C44": 135, "C55": 90.8, "C66": 62.7, "C15": 74.5, "C25": -5.8, "C35": -8.5, "C46": -21.4}, "density_g_per_cm3": 3.43, "hydrostatic_bulk_modulus_GPa": 179, "bulk_modulus_bounds_GPa": [179, 211], "shear_modulus_bounds_GPa": [59.8, 92.1], "bulk_over_shear_modulus": 2.57, "young_moduli_along_x_y_z_GPa": [82.7, 183, 268], "linear_compressibilities_along_x_y_z_per_TPa": [4.55, 0.47, 0.58], "longitudinal_sound_speed_km_per_s": 9.29, "transverse_sound_speed_km_per_s": 4.71, "mean_sound_speed_km_per_s": 5.27, "debye_temperature_K": 734, "minimum_lattice_thermal_conductivity_W_per_m_K": 2.3}, "measured": ["Measured on Al2Si2O7 (metakaolinite): density 2.6 g/cm³ (298 K)."], "ground_state": {"method": "r²SCAN", "program": "dft", "energy_above_hull_meV_per_atom": 81, "magnetic_order": "none"}, "notes_on_the_results": {"notes": ["The crystal is so anisotropic that its polycrystal's shear modulus, and what follows from that, is only a rough guide.", "The remaining notes are on the crystal's structure and ground state.", "Another structure of this formula, one from the Materials Project in space group C2/c, lies 73 meV per atom below the crystal."]}, "run_times": {"this_property": ["r²SCAN relaxation in a fixed cell for the elastic constants, 9 runs (11 atoms, 160 k-points): from 6 s (2 steps) to 13 s (5 steps) on 16 vCPUs (AMD EPYC), summing to 82 s."]}}